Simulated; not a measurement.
{"formula": "Zr3GaO", "space_group": "Cmcm", "property": "surface energy and work function", "of": {"face": "(1 3 0)", "termination": "Ga, with Zr at 0.20 Å beneath it as cut"}, "method": {"name": "r²SCAN on a slab", "program": "dft", "known_error": "In our r²SCAN tests, work functions were 0.2 eV too low on average and up to 0.7 (37 faces of 16 crystals), and five elements' mean surface energies within 21% of measurement; compounds' are untested."}, "notes": ["The surface stress is rough: in our test on one face of a metal, it went from 0.8 to 1.9 N/m with the mesh and the thickness.", "The cut breaks 27.0 Zr–Zr (3.08 to 3.48 Å), 12.0 Zr–Ga (2.77 to 3.44 Å) and 6.0 Zr–O (2.32 Å) bonds per nm², for the two new faces together.", "The slab is bare and stoichiometric. A learned potential (PET-OMat) chose its cut and starting positions, from which r²SCAN relaxed it. A reconstruction may have been missed, and no other thickness was tried."], "structure": {"cell": {"a": 3.482, "b": 11.176, "c": 8.711}, "sites": [["Zr", "4c", 0, 0.0546, 0.25], ["Zr", "8f", 0, 0.368, 0.0502], ["Ga", "4c", 0, 0.7471, 0.25], ["O", "4a", 0, 0, 0]], "relaxed_in": "r²SCAN", "starting_structure": "a calculated one from the Alexandria database", "slab": {"atoms": 50, "thickness_A": 12.7, "surface_cell": {"a": 7.65, "b": 8.71, "gamma": 90.0}}}, "values": {"surface_energy_J_per_m2": 1.57, "work_function_eV": 3.76, "tensile_surface_stress_averaged_over_directions_N_per_m": 2.1, "outer_atoms_move_out_from_slab_middle_A": {"Ga": 0.1}}, "ground_state": {"method": "r²SCAN", "program": "dft", "energy_above_hull_meV_per_atom": 0, "magnetic_order": "none"}, "run_times": {"this_property": ["The learned potential PET-OMat, first guess at the structure, which DFT may not use (10 atoms): 7 s on 4 vCPUs (Intel Xeon).", "The learned potential PET-OMat, screening and relaxations of candidate slabs, 3 runs (at most 112 atoms): from 27 s (1 face) to 3.5 min (13 faces) on 16 vCPUs (AMD EPYC), summing to 4.6 min.", "r²SCAN relaxation in a fixed cell, 2 runs (cell with vacuum): 53 s (50 atoms, 25 k-points, 7 steps) and 2.0 min (20 atoms, 121 k-points, 5 steps) on 16 vCPUs.", "r²SCAN single point (50 atoms, 56 k-points, cell with vacuum): 51 s on 16 vCPUs (AMD EPYC).", "r²SCAN single point, 3 runs: from 55 s (10 atoms, 1,456 k-points) to 5.8 min (20 atoms, 256 k-points, cell with vacuum) on 4 vCPUs (Intel Xeon), summing to 7.8 min.", "r²SCAN relaxation in a fixed cell (70 atoms, 20 k-points, cell with vacuum, 7 steps): 91 s on 16 vCPUs (AMD EPYC).", "r²SCAN single point, 2 runs: 54 s (70 atoms, 35 k-points, cell with vacuum) and 54 s (10 atoms, 1,330 k-points) on 16 vCPUs (AMD EPYC).", "Together these used 3.6 vCPU-hours.", "These runs were for 3 cuts of its faces together."]}}